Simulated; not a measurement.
{"formula": "Ge", "space_group": "P6_3/mmc", "property": "point defect", "of": {"defect": "Ge vacancy", "site": ["Ge", "4e", 0, 0, 0.0932]}, "method": {"name": "r²SCAN supercell at one k-point, searched from several starting structures in PBEsol, corrected for its size, and set against HSE06's band edges", "program": "VASP 6.6.1, with our DFT code for the band edges and the permittivity, and pydefect 0.10.1 for the correction", "known_error": "This sort of defect wasn't checked systematically, but donors' levels deeper than 0.1 eV were 0.4 eV from measured ones on average, and anion vacancies' 0.6 eV; formation energies were 0.5 eV off for Schottky and Frenkel pairs, nearly all in halides, and a like calculation of neutral oxygen vacancies was 0.8 eV off."}, "notes": ["In silicon so small a cell misses the pairing of the vacancy's bonds, so +1 comes out stable, which it isn't, and in r²SCAN the levels were 0.4 eV off."], "caution": "Some of these results are doubtful; see the notes after them.", "values": {"host_band_gap_eV": 0.57, "stable_charges": [0, -1, -2], "transition_levels": [{"charges": "0/-1", "above_valence_band_eV": 0.02, "below_conduction_band_eV": 0.55, "kind": "shallow acceptor"}, {"charges": "-1/-2", "above_valence_band_eV": 0.09, "below_conduction_band_eV": 0.48, "kind": "shallow acceptor"}], "formation_energy_with_fermi_level_at_valence_band_top_eV": {"0": 2.88, "-1": 2.9, "-2": 2.99, "-3": 3.87}, "formation_energy_with_fermi_level_in_mid_gap_eV": 2.42, "growth_for_these_energies": {"favours_the_defect": "most", "chemical_potentials_from_elements_at_0_K_eV": {"Ge": 0.0}, "in_equilibrium_with": ["the phases into which the crystal would decompose, in its place", "elemental Ge"]}}, "structure": {"cell": {"a": 4.004, "c": 13.144}, "sites": [["Ge", "4e", 0, 0, 0.0932], ["Ge", "4f", "1/3", "2/3", 0.1559]], "relaxed_in": "r²SCAN", "starting_structure": "a calculated one from the Materials Project"}, "ground_state": {"method": "r²SCAN", "program": "our DFT code", "energy_above_hull_meV_per_atom": 8, "magnetic_order": "none"}, "notes_on_the_results": {"notes": ["Charges from +2 to −4 were calculated, in a supercell of 56 atoms whose images lie 10.6 Å apart. There, at one mean-value k-point, away from Γ, VASP relaxed 21 defect structures with PBEsol, and then, with r²SCAN, the best at each charge that the defect held. A relaxation stops, often at its first step in the second functional, once it is predicted to gain under 4 meV more in the first or 8 meV in the second, and that gain is counted. One that runs out of steps may have up to 50 meV left. The size correction (after Kumagai and Oba) uses a static permittivity of 14.6 to 15.7 by axis, from our DFT code's perturbation theory with r²SCAN. That functional gives this crystal a direct gap of only 0.27 eV, so the permittivity is a rough one, from a coarse k-mesh that avoids the points of high symmetry. Of two sites it is on the one that is lowest at a charge of 0, by 0.04 eV in PBEsol. Its other charges were started only there, and on another site its levels may differ.", "Aligned by the mean electrostatic potential, HSE06's valence-band top lies 0.11 eV below r²SCAN's, and its conduction-band bottom 0.17 eV above r²SCAN's, whose gap is 0.28 eV with the supercell's settings. Unless it is said below, a deep level stays put while those edges move, so its depth changes by that edge's shift.", "The level (0/−1) is shallow: no deeper state of its hole was found by a search that began in PBEsol, and a hydrogen-like model with a calculated band mass of 0.36 free-electron masses binds it by roughly 0.022 eV. The level (−1/−2) is shallow: no deeper state of its hole was found by a search that began in PBEsol, and a hydrogen-like model with a calculated band mass of 0.36 free-electron masses binds it by roughly 0.087 eV.", "At a charge of −2, its 4 nearest Ge (at first 2.45 Å away) move about 0.45 Å inwards.", "These energies put the crystal 8 meV per atom above its competing phases of other formulas, which is within the functional's error, so it is taken as level with them, which narrows the chemical potentials' range or fixes them.", "These numbers aren't settled, and are only for information. With the Fermi level at the valence-band top, the formation energy came out at 5.07 eV at a charge of −4.", "With the Fermi level at the valence-band top, the formation energy is 4.26 eV at a charge of +2. By these runs that charge is never stable, and in a larger cell the defect may not keep it.", "At a charge of −3, where it isn't stable, the last carriers may be the band's own, which only so small a cell holds near the defect.", "The remaining notes are on the crystal's structure and ground state.", "Another structure of this formula, a measured one (COD 9011999) in space group Fd-3m, lies 7 meV per atom below the crystal.", "In r²SCAN, a gap as narrow as this crystal's is often half the real one, or less."]}, "run_times": {"this_property": ["Our DFT code, r²SCAN single point (8 atoms, 72 k-points): 5 s on 4 vCPUs (AMD EPYC).", "Our DFT code, HSE06 single point with band energies, 2 runs (8 atoms, 98 k-points): 35 s (bands at 1 k-point) and 49 s (bands at 3 k-points) on 16 vCPUs (AMD EPYC).", "Our DFT code, r²SCAN single point with band energies (8 atoms, 147 k-points, bands at 4 k-points): 6 s on 4 vCPUs (AMD EPYC).", "Our DFT code, r²SCAN DFPT permittivity and Born charges with their ground state (8 atoms, 72 k-points): 4.7 min on 4 vCPUs (AMD EPYC).", "Our DFT code, r²SCAN DFPT Γ-point phonons with their ground state (8 atoms, 72 k-points): 3.4 min on 16 vCPUs (AMD EPYC).", "pydefect, finite-size charge corrections, 21 runs: 2 to 4 s each on 4 vCPUs, summing to 61 s.", "Its runs, timed or not, include those on the perfect crystal, and any on an element, but not those behind its hull of competing phases."]}}